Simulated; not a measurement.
{"formula": "ScB9N", "space_group": "R-3m", "property": "optical response and colour of a metal", "method": {"name": "r²SCAN", "program": "dft", "known_error": "In our tests on 21 metals, its reflectance near 633 nm missed the measured one by 4 percentage points in the median, but by 19 to 28 in copper, TiN and AuAl₂, and in an earlier test by 38 in VN."}, "notes": ["The spectrum is that of independent particles, without local fields or spin–orbit coupling. The free electrons' damping isn't calculated, but taken as 0.1 eV. The transitions between bands are smeared by 0.1 eV, and their lifetimes, which would smooth peaks and dips, are left out.", "A reflectance is a flat surface's at normal incidence, and the colour is that of its mirror reflection in daylight. They and ε are means over polarisations. The film is free-standing and has that mean ε, and the sunlight is AM1.5G. The sphere is far smaller than the wavelength, and a value for a range is a mean over photon energy. The dip is the lowest clear local minimum from 390 to 750 nm, and its place is only rough.", "The lowest plasmon is taken as the first energy at which ε₁ rises through zero with an ε₂ under 2, or under 5 if that zero is sharp."], "structure": {"cell": {"a": 5.455, "c": 20.23}, "sites": [["Sc", "6c", 0, 0, 0.1967], ["B", "18h", 0.1081, 0.8919, 0.0678], ["B", "18h", 0.1086, 0.8914, 0.5351], ["B", "18h", 0.1565, 0.8435, 0.6816], ["N", "6c", 0, 0, 0.3043]], "relaxed_in": "r²SCAN", "starting_structure": "a guess, made by putting other elements into another crystal's structure, and relaxing or resizing it with learned potentials"}, "values": {"unscreened_plasma_energy_of_free_electrons_eV": 2.2, "least_unscreened_plasma_energy_over_polarisations_eV": 1.8, "polarisation_of_plasmon_and_onset": "across c", "lowest_plasmon_eV": null, "interband_onset_eV": null, "reflectance_percent": {"450 nm": 27, "550 nm": 24, "633 nm": 18, "650 nm": 19}, "permittivity_at_633_nm": {"ε1": 5.0, "ε2": 2.3}, "dip_in_reflectance": {"wavelength_nm": 620, "reflectance_percent": 18}, "interband_ε2": {"0.5 eV": 9.0, "0.75 eV": 14, "1 eV": 12, "1.25 eV": 8.9, "1.5 eV": 5.8, "2 eV": 2.0, "3 eV": 3.9, "5 eV": 7.5}, "colour_CIELAB": {"L*": 56, "a*": -9, "b*": -7, "C*": 11}, "sunlight_absorbed_by_an_opaque_piece_percent": 69, "daylight_through_a_10_nm_film_percent": 71, "width_of_hyperbolic_range_eV": 0.0, "absorption_of_a_small_sphere_in_water_um2_per_um3": {"400 to 700 nm": 7.6, "700 to 1350 nm": 9.4}, "mean_interband_ε2_from_800_to_2500_nm": 11}, "ground_state": {"method": "r²SCAN", "program": "dft", "energy_above_hull_meV_per_atom": 0, "magnetic_order": "none"}, "notes_on_the_results": {"notes": ["The free electrons' plasma energy is 2.20 eV (2.4 across c and 1.8 along c). The plasmon is given for light polarised across c, where the crystal conducts best. That polarisation's ε₁ first rises through zero at 0.47 eV, but with an ε₂ of 16 that is too damped to count as a plasmon. That polarisation has no plasmon up to 20 eV.", "Up to 8 eV, the mean ε₂ of the transitions between bands has local peaks of 14 at 0.8 eV, 5.7 at 2.6 eV, 8.4 at 4.6 eV and 7.9 at 6.6 eV. For light polarised across c, the ε₂ of the transitions between bands is already over 1 at 0.3 eV, the lowest energy that is looked at, so no onset is given.", "At 633 nm, by axis, ε is 2.7 + 2.6i across c and 9.5 + 1.8i along c. Depending on the polarisation, it reflects 14% across c and 27% along c, a contrast of 13 points.", "Between 0.5 and 5 eV, a small sphere of it in water absorbs with its most prominent peak at 1.77 eV, where its cross-section for each volume is 15 μm² per μm³ and ε is 1.2 + 5.2i for the polarisation that absorbs most. By 5 eV that cross-section has risen further, to 35. The sphere's plasmon needs ε₁ near −3.5 and a small ε₂.", "From 1.20 eV to 1.34 eV, ε₁ is negative for one polarisation and positive for another. But to count as hyperbolic it has to be larger in size than ε₂ in both, and no such range is 0.05 eV wide. Within that stretch it comes nearest at 1.28 eV, where ε is −0.26 + 11i across c and 7.4 + 3.6i along c."]}, "run_times": {"this_property": ["r²SCAN single point with independent-particle optics (22 atoms, 320 k-points, 74 empty bands): 16 min on 4 vCPUs (AMD EPYC)."]}}